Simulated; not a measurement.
{"formula": "LaSe2", "space_group": "P2_1/c", "property": "relaxed structure and formation energy", "method": {"name": "r²SCAN+rVV10", "program": "dft", "known_error": "On compounds with a large volume per atom in our tests, it missed measured formation enthalpies by 0.06 eV per atom and volumes by 1.7% on average. Its competing phases and elements may have used one too. Put on one zero, their energies agreed within 0.13 meV per atom in nine of ten, but about one magnetic run in fifty ended in another state."}, "notes": ["A learned potential took the relaxation's first steps, and DFT finished it. No distortion of lower symmetry was looked for, except any that an order of spins or orbitals brings, so the crystal may be unstable against one.", "The hull is built from a list of measured and predicted phases of these elements, in the same method. Most of those were relaxed by a learned potential and then loosely by DFT, which in a few left the potential's cell as it was.", "A label such as Se1 counts that element's sites, in the structure's order.", "The formation energy is relative to double hcp La and trigonal Se.", "The relaxed crystal is itself among the listed phases, one from the Materials Project."], "caution": "Some of these results are doubtful; see the notes after them.", "structure": {"cell": {"a": 8.585, "b": 4.262, "c": 8.516, "beta": 90.16}, "sites": [["La", "4e", 0.2236, 0.2211, 0.3727], ["Se", "4e", 0.1344, 0.7418, 0.1253], ["Se", "4e", 0.4978, 0.6762, 0.384]], "relaxed_in": "r²SCAN+rVV10", "before_relaxation": {"source": "a calculated one from the Materials Project", "space_group": "P2_1/c", "cell": {"a": 8.624, "b": 4.281, "c": 8.549, "beta": 90.2}, "sites": [["La", "4e", 0.2233, 0.2206, 0.3727], ["Se", "4e", 0.134, 0.7412, 0.1257], ["Se", "4e", 0.4975, 0.6741, 0.3841]]}}, "values": {"formation_energy_eV_per_atom": -2.043, "energy_above_hull_meV_per_atom": 0, "cohesive_energy_eV_per_atom": 5.25, "band_gap_eV": 0.44, "gap_is_direct": false, "least_direct_gap_eV": 0.92, "density_g_per_cm3": 6.33, "volume_Å3_per_atom": 25.97, "magnetic_order": "none", "dimensions_of_bonding": 3, "is_polar": false, "nearest_neighbours_Å": {"Se–Se": 2.48, "La–Se": 3.02}, "neighbours": {"La": "9 Se at 3.02 to 3.31 Å", "Se1": "5 La at 3.02 to 3.23 Å", "Se2": "1 Se at 2.48 Å and 4 La at 3.05 to 3.31 Å"}, "lowest_mixture_of_other_formulas": [{"formula": "La10Se19", "space_group": "P4_2/n", "share_of_atoms": 0.967, "formation_energy_eV_per_atom": -2.102, "structure_is_from": "the Materials Project"}, {"formula": "Se", "share_of_atoms": 0.033}], "energy_above_that_mixture_meV_per_atom": -11}, "measured": ["Measured on LaSe2 (P21/c): band gap 1.06 eV (film, optical transmission)."], "notes_on_the_results": {"notes": ["With a gap as narrow as this crystal's, r²SCAN+rVV10 can put the wrong valley lowest, as it does in Ge.", "Through its 9 Se, La shares faces with 4 La, edges with 8 La, and corners with 4 La.", "Another structure of this formula, one built by analogy in space group P4bm, lies 4 meV per atom above the crystal, which counts as a tie, and has nearly the same volume.", "No moments survive from a start with parallel spins.", "The band gap is indirect, from the zone-boundary point k = (0.5, 0.5, −0.5) to Γ. The least direct gap lies at Γ. Here k is in the reciprocal axes of the conventional cell.", "In r²SCAN+rVV10, a gap as narrow as this crystal's is often half the real one, or less."]}, "run_times": {"relaxation_and_ground_state": ["r²SCAN+rVV10 single point (12 atoms, 36 k-points, spin-polarised): 15 s on 4 vCPUs (AMD EPYC).", "r²SCAN+rVV10 single point, 2 runs (12 atoms): 8 s (108 k-points) and 12 s (192 k-points) on 16 vCPUs (AMD EPYC).", "r²SCAN+rVV10 relaxation (12 atoms, 72 k-points, 6 steps): 14 s on 16 vCPUs (AMD EPYC).", "r²SCAN+rVV10 single point with band energies, 3 runs (12 atoms, 72 k-points): from 7 s (bands at 31 k-points) to 17 s (bands at 147 k-points) on 16 vCPUs (AMD EPYC), summing to 33 s.", "Together these used 19 vCPU-minutes."]}}